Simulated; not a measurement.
{"title": "Diffusion of Bi through Mo₂C, by Mo vacancies", "series": ["Bi in conducting carbides, on a metal's site", "Guests in Mo₂C, on the Mo site"], "method": "Plane-wave PAW DFT in our DFT code, in a neutral periodic cell of the ideal crystal, of fixed size, at 0 K, with no zero-point energy or spin–orbit coupling. The learned potentials PET-MAD-S 1.6 and PET-OMat-S 1.0 proposed starting structures, and give none of the values. r²SCAN relaxed them with quicker settings: a 2×2×2 k-mesh, a smearing of 0.2 eV, coarser grids, larger cores for a host's late metals, and plane waves that fade out around 390 eV. r²SCAN's energies are single points at those structures, on a 6×6×5 mesh (interpolated from a coarser one) with that cutoff at 450 eV and a search for lower electronic and magnetic states, and are extrapolated from a smearing of 0.1 eV to none. PBEsol, RPBE and optB86b-vdW gave single points on the coarse mesh, with spin only where r²SCAN has moments and with those structures stretched to each one's own lattice, and take r²SCAN's correction for the mesh.", "search": "As the barrier was high, each potential led a search of its own. In the one that is kept, the potential found 61 forms and tried 223 paths between them. Over both, r²SCAN made 69 relaxations, screened the saddles that could matter by single points, and made 66 climbing-image elastic bands, from bent starts. No saddle's vibrations were calculated. The search allows one vacancy, within 5.6 Å of the guest, and at most one host atom on a wrong site, so it leaves out clusters of vacancies. This is diffusion through the perfect lattice, while in a real film grain boundaries are often much faster.", "definitions": "The migration barrier is the highest saddle of the lowest path found on which the guest can travel without end, over the defect's lowest form. The pair has to travel as a whole, so the vacancy must also get round the guest, or leave it and come back. A binding energy is positive where the two attract. The activation energies are the highest saddle over the lone guest on its site, with and without the cost of making the vacancy, and hold at low temperature while few guests are paired. But where a vacancy costs less than the binding energy, most guests on these sites are paired in equilibrium, so the one with equilibrium vacancies counts from the pair, and equals the migration barrier. Clusters aren't allowed for. A guest that prefers another sort of site has to pay that difference too. A removed host atom goes to a reservoir at either of two limits. Each is where the host meets that pure element (body-centred cubic Mo; diamond) or, if that comes first, where the other element's vacancies cost nothing. Each method has its own limits, which are named as in r²SCAN. These are outer bounds, which ignore antisites, the host's other compounds and any that the guest would form. A relaxation volume is by how much the defect would swell the crystal at a fixed shape (which the bulk modulus also assumes), and directions are on the conventional cell's three axes.", "known_errors": "Against measurements, the main method's activation energies with equilibrium vacancies, taken at a pure element's chemical potential or midway between the two and not at these records' narrower limits, were 51% off on average (2.25 eV, and at worst 101% too high, for Mo in MoSi₂) for 10 cases in TiC, ZrC, NbC, NiAl, MoSi₂, TiSi₂, CoSi₂ and TiN, and 9 were too high. That misses our mark for the values. The other functionals erred alike. The cell's size and the search's limits explain a part. The rest, which wasn't tested, is probably that real samples are off stoichiometry, and diffuse by clusters of defects or along boundaries. So diffusion in a real film may be many decades faster. The barrier wasn't checked apart from the other terms. In tests, a final mesh 1.6 times as dense moved 9 barriers by 0.01 eV on average (0.4% of their size, and 0.03 eV at most), and 21 vacancies' formation energies by 0.03 eV on average (1.4% of their size, and 0.13 eV at most). Cells of twice the size moved 14 barriers by 0.09 eV on average (3.0% of their size, and 0.39 eV at most), and 12 vacancies' formation energies by 0.07 eV on average (2.3% of their size, and 0.29 eV at most). VASP in our DFT code's place moved 7 barriers by 0.01 eV on average (0.3% of their size, and 0.02 eV at most), and 4 vacancies' formation energies by 0.01 eV on average (0.3% of their size, and 0.02 eV at most). The search can miss a lower path or form. Of 53 routes that a test searched again, twice as hard and with other potentials, 4 ended with a saddle or a resting form over 0.1 eV lower, and 2 with one that much higher, by up to 23% of the barrier. Binding energies are less sure in proportion. The denser mesh moved 7 of them by 0.03 eV on average (9% of their size, and 0.06 eV at most), and the larger cells moved 10 by 0.04 eV (10%, and 0.14 eV at most).", "doubts": ["Some of these results are doubtful; see the notes after them."], "host": {"name": "Mo₂C", "structure": "anti-α-PbO₂ type", "space_group": "Pbcn (60)", "r²SCAN lattice constants, Å": [4.725, 6.052, 5.209], "r²SCAN bulk modulus, GPa": 308, "supercell": "144 sites, at least 12.05 Å from their images", "formation energy, eV per atom": {"r²SCAN": -0.17, "PBEsol": -0.2, "RPBE": -0.18, "optB86b-vdW": -0.19}, "r²SCAN mean Bader charges, e": {"Mo": 0.8, "C": -1.61}, "r²SCAN chemical potentials, in eV from the pure elements'": {"Mo-rich": {"Mo": 0.0, "C": -0.51}, "C-rich": {"Mo": -0.25, "C": 0.0}}}, "values": {"migration barrier, eV": {"r²SCAN": 4.37, "PBEsol": 4.38, "RPBE": 4.24, "optB86b-vdW": 4.28}, "vacancy's formation energy, eV": {"against pure Mo": {"r²SCAN": 2.52, "PBEsol": 2.93, "RPBE": 2.46, "optB86b-vdW": 2.77}, "Mo-rich": {"r²SCAN": 2.52, "PBEsol": 2.93, "RPBE": 2.46, "optB86b-vdW": 2.77}, "C-rich": {"r²SCAN": 2.27, "PBEsol": 2.63, "RPBE": 2.19, "optB86b-vdW": 2.49}}, "activation energy with equilibrium vacancies, eV": {"Mo-rich": {"r²SCAN": 4.37, "PBEsol": 4.53, "RPBE": 4.24, "optB86b-vdW": 4.28}, "C-rich": {"r²SCAN": 4.37, "PBEsol": 4.38, "RPBE": 4.24, "optB86b-vdW": 4.28}}, "binding energy of the lowest pair, eV": {"r²SCAN": 2.84, "PBEsol": 2.78, "RPBE": 2.63, "optB86b-vdW": 2.77}, "activation energy at a fixed concentration of vacancies, eV": {"r²SCAN": 1.52, "PBEsol": 1.6, "RPBE": 1.62, "optB86b-vdW": 1.51}, "r²SCAN binding energy of a pair 5.17 Å apart, partly with the quicker settings, eV": -0.03, "the path's highest hop that moves the guest": {"in which": "an atom of Mo moves 3.18 Å and the guest moves 1.12 Å", "its top over the lowest pair, eV": {"r²SCAN": 4.37, "PBEsol": 4.38, "RPBE": 4.24, "optB86b-vdW": 4.28}}, "directions": "That barrier is for travel along [0 0 1] or any equivalent. A vacancy that goes further than 5.6 Å from the guest wasn't tried, and might open more directions at that barrier.", "migration barrier in all three dimensions (an upper bound), eV": {"r²SCAN": 4.97, "PBEsol": 5.09, "RPBE": 4.76, "optB86b-vdW": 4.93}, "agreement": "r²SCAN, PBEsol, RPBE and optB86b-vdW put the migration barrier from 4.24 to 4.38 eV, a spread of 3% of r²SCAN's value."}, "rates": {"about": "Each is log₁₀ of a rate in s⁻¹, as ν exp(−E/kT) with that functional's energy. ν is 3.8 THz, the frequency in a sine-shaped well of the limiting hop's r²SCAN height, length and mass. That leaves out the entropy and the number of equivalent hops, which can add two or more decades, and an error of 0.1 eV is 0.75 decades at 400 °C.", "one pair's passages over the highest saddle": {"100 °C": {"r²SCAN": -46.4, "PBEsol": -46.6, "RPBE": -44.7, "optB86b-vdW": -45.2}, "400 °C": {"r²SCAN": -20.1, "PBEsol": -20.2, "RPBE": -19.2, "optB86b-vdW": -19.5}, "800 °C": {"r²SCAN": -7.9, "PBEsol": -8.0, "RPBE": -7.4, "optB86b-vdW": -7.5}}}, "the lowest form, in r²SCAN": {"form": "The guest lies off the sites, 1.14 Å from the nearest. Empty or shared sites: Mo (1.1 Å from the guest), C (1.4 Å from the guest), Mo (1.8 Å from the guest). An atom of C (2.8 Å from the guest) lies off the sites, 2.03 Å from an atom of Mo.", "guest's nearest atoms' distances, Å": {"Mo": [2.7, 2.73, 2.83, 2.84, 3.0, 3.3, 3.46], "C": [2.76, 2.85, 3.15, 3.16, 3.49]}, "guest's Bader charge, e": 0.14, "guest's Bader volume, Å³": 22.7, "guest's moment, μB": 0.0, "relaxation volume, Å³": 3.1, "atoms around the guest (x y z from it, Å)": "Mo 1.03 -1.44 2.04; Mo -1.62 -1.41 -1.69; C 2.13 1.74 0.19; Mo 0.99 1.79 1.95; Mo -1.55 1.78 -1.58; C -2.54 -1.28 0.19; Mo 0.91 -2.77 -0.69; C 2.02 0.22 -2.41; C -2.64 1.72 0.19; Mo -1.45 -2.78 1.01; Mo 0.93 3.26 -0.69; C 2.09 0.22 2.78"}, "the highest saddle, in r²SCAN": {"on a hop in which": "an atom of Mo moves 3.18 Å and the guest moves 1.12 Å", "guest's nearest atoms' distances, Å": {"C": [2.43, 2.48], "Mo": [2.77, 2.81, 2.85, 2.92, 2.93, 3.02, 3.04]}, "guest's Bader charge, e": 0.14, "guest's Bader volume, Å³": 20.9, "guest's moment, μB": 0.01, "relaxation volume, Å³": 4.6, "atoms around the guest (x y z from it, Å)": "C 1.16 -0.18 2.14; C -1.37 -1.93 -0.73; Mo 0.98 2.35 1.10; Mo -0.03 1.29 -2.50; Mo 2.34 -0.30 -1.61; Mo -2.39 1.27 1.09; Mo -2.47 -0.30 -1.56; Mo -0.10 -1.84 -2.40; Mo 2.20 -1.75 1.15; Mo -2.49 -1.83 1.03; Mo -0.17 1.11 3.10; Mo -0.12 -3.33 0.23; C -1.01 2.69 1.87; Mo -0.04 -1.83 2.92; C 1.07 -0.29 -3.28; C 3.22 1.23 -0.53"}, "path": {"about": "Energies here are r²SCAN's with the quicker settings, over form A, which is the lowest with the final ones. These hops can be repeated without end, and each round advances the guest by 2.6 Å along [0 0 1] on average.", "forms": {"A": {"energy, eV": 0.0, "form": "The guest lies off the sites, 1.14 Å from the nearest. Empty or shared sites: Mo (1.1 Å from the guest), C (1.4 Å from the guest), Mo (1.8 Å from the guest). An atom of C (2.8 Å from the guest) lies off the sites, 2.03 Å from an atom of Mo."}, "B": {"energy, eV": 1.48, "form": "The guest lies off the sites, 1.51 Å from the nearest. Empty sites: Mo (1.5 Å from the guest), Mo (1.5 Å from the guest)."}, "C": {"energy, eV": 2.67, "form": "The guest is on a site of Mo, 0.21 Å from its centre. Empty site: Mo (4.0 Å from the guest)."}, "D": {"energy, eV": 1.93, "form": "The guest is on a site of Mo, 0.51 Å from its centre. Empty or shared sites: C (1.6 Å from the guest), Mo (3.7 Å from the guest). An atom of C (3.4 Å from the guest) lies off the sites, 2.03 Å from an atom of Mo."}, "E": {"energy, eV": 0.68, "form": "The guest lies off the sites, 1.28 Å from the nearest. Empty or shared sites: C (1.3 Å from the guest), Mo (1.4 Å from the guest), Mo (1.6 Å from the guest). An atom of C (3.4 Å from the guest) lies off the sites, 2.04 Å from an atom of Mo."}, "F": {"energy, eV": 1.37, "form": "The guest is on a site of Mo, 0.63 Å from its centre. Empty or shared sites: C (1.5 Å from the guest), Mo (2.5 Å from the guest). An atom of C (3.3 Å from the guest) lies off the sites, 2.03 Å from an atom of Mo."}, "G": {"energy, eV": 2.56, "form": "The guest is on a site of Mo, 0.11 Å from its centre. Empty site: Mo (2.9 Å from the guest)."}, "H": {"energy, eV": 3.27, "form": "The guest lies off the sites, 0.85 Å from the nearest. Empty or shared sites: Mo (0.9 Å from the guest), C (1.3 Å from the guest), Mo (2.2 Å from the guest). An atom of C (2.7 Å from the guest) lies off the sites, 1.91 Å from an atom of Mo."}, "I": {"energy, eV": 3.25, "form": "The guest is on a site of Mo, 0.49 Å from its centre. Empty or shared sites: C (1.7 Å from the guest), Mo (2.6 Å from the guest). An atom of C (2.9 Å from the guest) lies off the sites, 1.91 Å from an atom of Mo."}}, "hops": [{"from": "A", "to": "B", "in which": "an atom of C moves 2.26 Å", "top, eV": 2.4}, {"from": "B", "to": "A", "in which": "an atom of C moves 2.26 Å", "top, eV": 2.4}, {"from": "A", "to": "C", "in which": "an atom of Mo moves 2.89 Å and an atom of C moves 1.95 Å", "top, eV": 4.28}, {"from": "C", "to": "D", "in which": "an atom of C moves 1.91 Å", "top, eV": 3.64}, {"from": "D", "to": "E", "in which": "an atom of Mo moves 3.13 Å and the guest moves 1.08 Å", "top, eV": 3.79}, {"from": "E", "to": "F", "in which": "an atom of Mo moves 3.18 Å and the guest moves 1.12 Å", "top, eV": 4.33}, {"from": "F", "to": "G", "in which": "an atom of C moves 2.0 Å", "top, eV": 3.4}, {"from": "G", "to": "H", "in which": "an atom of C moves 1.51 Å", "top, eV": 3.46}, {"from": "H", "to": "I", "in which": "the guest moves 1.84 Å", "top, eV": 3.43}, {"from": "I", "to": "G", "in which": "an atom of C moves 1.32 Å", "top, eV": 3.43}, {"from": "G", "to": "F", "in which": "an atom of C moves 2.0 Å", "top, eV": 3.4}, {"from": "F", "to": "E", "in which": "an atom of Mo moves 3.18 Å and the guest moves 1.12 Å", "top, eV": 4.33}, {"from": "E", "to": "D", "in which": "an atom of Mo moves 3.13 Å and the guest moves 1.08 Å", "top, eV": 3.79}, {"from": "D", "to": "C", "in which": "an atom of C moves 1.91 Å", "top, eV": 3.64}, {"from": "C", "to": "A", "in which": "an atom of Mo moves 2.89 Å and an atom of C moves 1.95 Å", "top, eV": 4.28}]}, "notes_on_the_results": {"doubts": ["The host's atoms are arranged otherwise in the lowest pair than round the lone vacancy. The other methods take r²SCAN's choice for each, which may itself make their binding energies differ."]}, "run_times": ["r²SCAN relaxation of the perfect supercell, in our DFT code (144 atoms): 133 s on 16 vCPUs (AMD EPYC).", "r²SCAN single points at the full cutoff, on the fine mesh with a search for lower electronic states, and on the coarse mesh, in our DFT code, 2 runs (143 to 144 atoms): 696 to 727 s each on 32 vCPUs (AMD EPYC).", "single points in PBEsol, RPBE, optB86b-vdW, in our DFT code, 2 runs (143 to 144 atoms): 348 to 395 s each on 8 vCPUs (AMD EPYC).", "relaxations of a reference crystal or molecule in each functional, in our DFT code, 8 runs (1 to 12 atoms): 5 to 66 s each on 8 vCPUs (AMD EPYC, Intel Xeon).", "a search for forms and paths with the learned potential PET-OMat-S 1.0, which only proposes structures (143 atoms): 2,422 s on 8 vCPUs (AMD EPYC).", "a stretch of the search for the lowest path, which is many r²SCAN relaxations and elastic bands, in our DFT code, 2 runs (143 atoms): 633 to 1,260 s each on one H100.", "a search for forms and paths with the learned potential PET-MAD-S 1.6, which only proposes structures (143 atoms): 3,179 s on 8 vCPUs (AMD EPYC).", "r²SCAN single points at the full cutoff, on the fine mesh with a search for lower electronic states, and on the coarse mesh, in our DFT code, 5 runs (143 to 144 atoms): 54 to 76 s each on one H100.", "single points in PBEsol, RPBE, optB86b-vdW, in our DFT code, 2 runs (143 to 144 atoms): 15 to 84 s each on one H100.", "a search for single sites' forms with the learned potential PET-OMat-S 1.0, which only proposes structures, 2 runs (143 to 144 atoms): 52 to 343 s each on 4 vCPUs (Intel Xeon).", "r²SCAN relaxations of one site, in our DFT code, 2 runs (143 to 144 atoms): 216 to 1,645 s each on 8 vCPUs (AMD EPYC, AMD EPYC 9755)."]}